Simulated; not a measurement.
{"formula": "Pd4Pt3Ag", "space_group": "C2/m", "property": "plasma frequency and Fermi velocity", "method": {"name": "r²SCAN", "program": "The DFT code and BoltzTraP2 26.3.1", "known_error": "In our tests on 28 metals, its plasma frequencies missed the measured ones by 13% in the median and were mostly too high, most of all in the magnets Fe and FeSn, at 1.7 and 2.6 times the measured."}, "notes": ["BoltzTraP2 interpolated the bands from 10918 irreducible k-points. The sums over the Fermi surface are at 300 K, without spin–orbit coupling. The plasma frequency is Drude's, unscreened. All electrons are taken to have one mean free path λ, which isn't calculated. Correlations that make electrons heavier are left out.", "These are the figures of the magnetic order that is given, and can change much with that order."], "caution": "The crystal's structure or ground state is in some doubt; see the notes after the results.", "values": {"plasma_frequency_eV": 4.08, "rms_fermi_velocity_1e5_m_per_s": 2.72, "resistivity_times_mean_free_path_1e-16_ohm_m2": 10.6, "lowest_plasma_frequency_eV": 3.86, "highest_plasma_frequency_eV": 4.33, "resistivity_times_mean_free_path_along_best_axis_1e-16_ohm_m2": 9.38, "resistivity_times_mean_free_path_along_worst_axis_1e-16_ohm_m2": 11.9, "spin_polarisation_of_current_percent": 25}, "structure": {"cell": {"a": 8.797, "b": 3.943, "c": 7.914, "beta": 116.74}, "sites": [["Pd", "4i", 0.2462, 0, 0.8742], ["Pd", "4i", 0.2511, 0, 0.3748], ["Pt", "2a", 0, 0, 0], ["Pt", "4i", 0.497, 0, 0.7565], ["Ag", "2c", 0, 0, 0.5]], "relaxed_in": "r²SCAN", "starting_structure": "a calculated one from the Alexandria database"}, "ground_state": {"method": "r²SCAN", "program": "dft", "energy_above_hull_meV_per_atom": 38, "magnetic_order": "ferromagnetic"}, "notes_on_the_results": {"notes": ["The plasma frequency is 4.33 eV along b, 4.04 at 7° from [10−1] and 3.86 at 14° from [101], with a root mean square of 4.08.", "The resistivity times λ is 9.38 × 10⁻¹⁶ Ω m² along b, 10.9 along [10−1] and 11.9 at 6° from [101], with a harmonic mean of 10.6.", "The mean plasma frequency is 3.22 eV for the majority spin and 2.50 eV for the minority spin, which add in squares. In these sums the two spins have 0.39 and 0.92 states per eV and atom, with root-mean-square velocities of 3.94 and 1.99 × 10⁵ m/s. With one relaxation time, the current's spin polarisation is 25%, in favour of the majority spin.", "The remaining notes are on the crystal's structure and ground state.", "DFT often gives a metal weak moments that the real one lacks, so this one's may not be real.", "The moments vanish in a run with spin–orbit coupling, so the magnetic order that is given may exist only without it."]}, "run_times": {"this_property": ["r²SCAN single point with band energies, 41 runs (8 atoms, 810 k-points, spin-polarised): from 24 s (bands at 474 k-points) to 43 s (bands at 454 k-points) on 16 vCPUs (AMD EPYC), summing to 24 min.", "BoltzTraP2, band interpolation and Boltzmann transport, 3 runs (8 atoms): from 18 s (16 bands, 163 irreducible k-points) to 33 s (20 bands, 1,363 irreducible k-points) on 4 vCPUs (AMD EPYC), summing to 72 s.", "BoltzTraP2, band interpolation and Boltzmann transport, 2 runs (8 atoms, 20 bands): 56 s (3,727 irreducible k-points) and 8.3 min (10,918 irreducible k-points) on 32 vCPUs (AMD EPYC).", "Together these used 11 vCPU-hours."]}}